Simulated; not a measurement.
{"material": "amorphous SiO₂/largely crystalline HfO₂ with an oxide layer of 50% Ge and 50% Ra", "family": "dipole layers between amorphous silica and largely crystalline hafnia", "design": {"dopant": "Ra", "codopant": "Ge", "share": 50}, "added_cations_1e14_per_cm2": {"Ge": 3.63, "Ra": 3.63}, "method": "Learned potentials made this structure. NEP89 quenched the two films, and PET-MAD relaxed them, and then, with every mass set to 25 u, melted the middle of the stack at 5000 K, held it at 3200 K for 4.5 ps, cooled it to 1400 K in 9 ps and then to 100 K, and relaxed it. r²SCAN at 500 eV (PAW, Γ point, dipole correction) then relaxed it for up to 12 steps, towards 0.12 eV/Å. Atoms tagged 0 stayed where the potentials put them, and those tagged 2 moved as one body. The undoped stacks' and crystalline oxides' values were calculated beforehand in the DFT code, with the same PAW files. A threshold shift is the vacuum step of a blank, which is the same stack with a layer of HfO₂, less this stack's.", "check_against_measurements": "This method missed its check: for six elements, differences between mean shifts were 0.32 V off, where 0.25 was allowed and predicting no change gives 0.44. That supports a large change's direction, and not its size. The other quantities are unchecked. No measured shift was compared for Ge. No measured shift was compared for Ra.", "limits": "There is no silicon channel, gate metal or fixed charge, and the layer was put at the interface by hand. The potentials have no explicit long-range electrostatics. PET-MAD's energies favour large dipoles more than r²SCAN's do, so it probably exaggerates differences between layers. The slab's free faces can set its gap. The melt's height is fixed by an assumed volume for each oxide, which the added thickness mostly repeats.", "note": "This is one small glass. Its step scatters from glass to glass by 0.6 to 1.2 V, depending on the layer, so only the mean of many is a prediction. A state's shares are as the DFT code divides it among the atoms, and another division would give other shares.", "zero_of_the_shifts": "The blank only adds HfO₂ to HfO₂, which should shift nothing, yet its vacuum step lies 0.26 ± 0.05 V from that of the stack with no layer, for an unknown cause. So the zero of these shifts is unsure by about that much, and those from the blank were mostly more negative than the measured ones.", "threshold_shift_of_all_cells_V": {"mean": -0.895, "standard_error": 0.082, "cells": 118, "mean_from_the_stack_with_no_layer": -0.644}, "r2SCAN": {"vacuum_step_hafnia_less_silica_eV": -0.457, "slab_gap_eV": 3.617, "highest_filled_state_shares": {"O": 0.93, "Si": 0.0, "Hf": 0.05, "Ra": 0.01, "Ge": 0.0}, "lowest_empty_state_shares": {"O": 0.63, "Si": 0.03, "Hf": 0.05, "Ra": 0.06, "Ge": 0.22}, "threshold_shift_V": -1.373, "largest_force_left_eV_per_angstrom": 0.105, "dopants": {"Ge": {"effective_coordination_number": 3.96, "oxygen_bond_angstrom": 1.754, "share_of_its_oxygens_on_Si": 0.23, "share_of_its_oxygens_on_Hf": 0.31}, "Ra": {"effective_coordination_number": 5.57, "oxygen_bond_angstrom": 2.753, "share_of_its_oxygens_on_Si": 0.05, "share_of_its_oxygens_on_Hf": 0.63}}, "Si_O_Si_bridges": 46, "oxygens_on_one_Si": 4, "O_O_bonds": 0}, "structure_from_the_learned_potentials": {"cell_angstrom": [10.5, 10.5, 30.0], "elements": "O O Si O O Si O O O O Si Si O Si O O Si Si Si O Si O O O Si Si O O O O Si Si O O O O Si O O O O O Si O Si Si O Si O O O O Si O O O O O O O O Si O Si Si Si O O Si O O O O O Hf O O O O O O Hf Hf Hf Hf O Hf Hf O O O O O O O Hf O Hf O O O O O O Hf O Hf Hf O O Hf O Hf O O O O O Hf Hf Hf O O Hf O O O Hf O O O Hf Hf O O Hf O O O O Hf Hf O O Ra Ra O Ra Ra O O O O O O O Ge O O Ge O Ge O Ge", "tags": "10011100110111100111001010010100011010000001010000110001011001111111010121122121211112211111222221211221122211222122111111112222111221221211222211111111111111111111", "positions_angstrom": [[10.072, 5.621, 10.814], [4.109, 6.675, 7.581], [1.584, 4.051, 8.104], [9.4, 9.954, 12.318], [7.247, 5.288, 11.112], [1.184, 5.719, 10.644], [2.352, 7.379, 5.827], [8.678, 5.124, 7.721], [3.406, 1.751, 10.435], [8.891, 3.266, 9.785], [1.629, 8.667, 6.548], [8.759, 5.222, 11.72], [3.954, 5.62, 13.707], [1.673, 8.748, 9.719], [6.759, 9.989, 12.5], [1.655, 8.47, 8.174], [7.398, 9.168, 8.637], [2.802, 9.382, 13.295], [8.024, 10.28, 11.521], [3.051, 3.028, 12.766], [3.836, 0.393, 6.406], [2.869, 3.189, 7.636], [2.922, 7.862, 12.721], [0.127, 3.354, 7.94], [3.474, 6.409, 12.335], [7.943, 5.652, 6.357], [7.91, 9.407, 5.537], [0.484, 9.689, 10.286], [6.96, 10.434, 7.717], [1.586, 7.251, 10.308], [5.672, 6.67, 8.0], [6.789, 10.482, 6.096], [5.194, 10.15, 5.856], [3.011, 9.613, 10.003], [2.712, 9.399, 14.874], [5.534, 3.272, 6.762], [0.302, 0.012, 11.667], [0.074, 8.82, 6.06], [6.182, 8.06, 8.696], [6.534, 6.389, 6.669], [7.602, 4.289, 5.484], [2.514, 9.981, 6.154], [3.943, 3.288, 6.406], [5.309, 0.044, 10.377], [9.007, 8.393, 6.263], [5.382, 0.201, 12.009], [3.984, 0.674, 8.011], [2.973, 6.073, 6.575], [8.116, 2.613, 7.387], [3.692, 1.853, 5.652], [0.047, 1.609, 11.35], [1.686, 4.528, 9.67], [9.042, 3.619, 8.235], [3.614, 4.779, 5.752], [7.008, 1.477, 5.451], [4.717, 6.405, 11.269], [8.846, 6.849, 5.71], [2.148, 5.51, 11.964], [9.041, 3.685, 12.231], [8.65, 8.45, 7.861], [5.913, 5.393, 8.968], [3.906, 0.407, 9.611], [7.976, 1.38, 11.263], [9.158, 2.47, 11.162], [4.141, 2.659, 11.586], [5.717, 5.262, 10.584], [8.714, 6.342, 12.857], [4.899, 3.906, 10.914], [7.038, 2.917, 6.221], [7.91, 9.5, 10.124], [1.665, 5.462, 7.326], [5.305, 1.789, 12.32], [0.437, 6.017, 24.542], [9.158, 6.04, 20.881], [2.635, 4.102, 20.39], [8.077, 7.758, 22.533], [5.356, 0.763, 22.728], [0.282, 2.829, 16.86], [8.121, 2.506, 24.488], [3.97, 9.538, 20.914], [0.431, 2.517, 24.547], [5.274, 9.604, 19.342], [2.644, 7.84, 20.414], [9.982, 5.982, 18.971], [5.405, 6.361, 19.057], [0.43, 9.52, 24.549], [6.829, 4.258, 24.115], [7.848, 7.805, 20.361], [9.224, 9.503, 20.866], [4.676, 5.62, 17.157], [1.476, 4.786, 14.758], [6.435, 8.111, 18.634], [8.077, 4.256, 22.53], [8.121, 9.503, 24.494], [5.356, 4.263, 22.725], [1.579, 7.768, 24.119], [0.106, 0.765, 22.731], [2.576, 0.782, 20.429], [2.827, 7.774, 22.533], [5.406, 2.718, 17.157], [9.249, 0.742, 18.855], [8.077, 0.755, 22.535], [5.356, 7.766, 22.727], [9.331, 2.327, 20.925], [5.298, 2.311, 19.196], [0.104, 7.768, 22.732], [4.241, 2.513, 23.014], [6.827, 7.758, 24.118], [4.009, 2.491, 20.834], [0.027, 5.65, 17.042], [1.577, 0.768, 24.122], [8.126, 6.002, 24.488], [9.492, 2.512, 23.017], [3.268, 3.497, 18.482], [5.68, 2.511, 24.542], [2.872, 9.519, 24.493], [5.781, 4.333, 19.258], [1.247, 0.941, 18.856], [7.558, 4.488, 20.416], [0.045, 9.617, 19.11], [10.467, 2.564, 19.302], [3.935, 0.669, 18.867], [3.942, 7.95, 18.86], [7.931, 0.746, 20.419], [2.828, 4.266, 22.529], [2.877, 6.018, 24.483], [2.875, 2.521, 24.491], [9.494, 6.012, 23.016], [9.227, 8.006, 18.793], [6.693, 9.522, 20.752], [3.661, 5.954, 20.584], [9.49, 9.515, 23.02], [6.826, 0.758, 24.12], [6.495, 0.672, 18.806], [5.684, 6.011, 24.539], [4.244, 6.014, 23.011], [1.473, 2.478, 20.766], [0.106, 4.262, 22.731], [0.899, 4.539, 19.505], [1.493, 9.543, 20.541], [1.582, 4.265, 24.117], [4.24, 9.515, 23.018], [5.679, 9.511, 24.546], [2.827, 0.772, 22.536], [7.428, 4.398, 16.683], [8.441, 9.007, 16.339], [6.42, 6.295, 20.841], [2.2, 0.932, 16.419], [2.018, 7.396, 16.34], [1.535, 10.228, 12.665], [1.142, 7.229, 19.299], [4.165, 10.072, 12.805], [6.813, 2.504, 20.549], [8.955, 3.956, 18.928], [10.267, 7.578, 14.926], [0.524, 9.4, 17.194], [4.176, 3.962, 17.045], [9.376, 4.584, 14.877], [7.683, 6.691, 15.504], [9.102, 6.38, 14.546], [3.563, 3.399, 15.486], [2.964, 4.211, 14.039], [7.689, 5.995, 18.782], [0.243, 4.29, 15.954]]}, "structure_after_r2SCAN": {"cell_angstrom": [10.5, 10.5, 30.0], "elements": "O O Si O O Si O O O O Si Si O Si O O Si Si Si O Si O O O Si Si O O O O Si Si O O O O Si O O O O O Si O Si Si O Si O O O O Si O O O O O O O O Si O Si Si Si O O Si O O O O O Hf O O O O O O Hf Hf Hf Hf O Hf Hf O O O O O O O Hf O Hf O O O O O O Hf O Hf Hf O O Hf O Hf O O O O O Hf Hf Hf O O Hf O O O Hf O O O Hf Hf O O Hf O O O O Hf Hf O O Ra Ra O Ra Ra O O O O O O O Ge O O Ge O Ge O Ge", "tags": "10011100110111100111001010010100011010000001010000110001011001111111010121122121211112211111222221211221122211222122111111112222111221221211222211111111111111111111", "positions_angstrom": [[10.155, 5.603, 10.946], [4.109, 6.675, 7.581], [1.584, 4.051, 8.104], [9.456, 9.887, 12.295], [7.357, 5.31, 11.079], [1.255, 5.71, 10.696], [2.352, 7.379, 5.827], [8.678, 5.124, 7.721], [3.499, 1.751, 10.457], [8.934, 3.227, 9.78], [1.629, 8.667, 6.548], [8.819, 5.18, 11.812], [4.116, 5.563, 13.736], [1.709, 8.735, 9.724], [6.802, 9.906, 12.451], [1.655, 8.47, 8.174], [7.398, 9.168, 8.637], [2.872, 9.324, 13.316], [8.081, 10.225, 11.515], [3.236, 3.015, 12.831], [3.836, 0.393, 6.406], [2.869, 3.189, 7.636], [3.029, 7.797, 12.763], [0.127, 3.354, 7.94], [3.582, 6.346, 12.386], [7.943, 5.652, 6.357], [7.91, 9.407, 5.537], [0.522, 9.688, 10.258], [6.96, 10.434, 7.717], [1.63, 7.245, 10.323], [5.672, 6.67, 8.0], [6.789, 10.482, 6.096], [5.194, 10.15, 5.856], [3.049, 9.604, 9.981], [2.833, 9.383, 14.885], [5.534, 3.272, 6.762], [0.358, -0.038, 11.674], [0.074, 8.82, 6.06], [6.182, 8.06, 8.696], [6.534, 6.389, 6.669], [7.602, 4.289, 5.484], [2.514, 9.981, 6.154], [3.943, 3.288, 6.406], [5.364, 0.012, 10.331], [9.007, 8.393, 6.263], [5.439, 0.135, 11.974], [3.984, 0.674, 8.011], [2.973, 6.073, 6.575], [8.116, 2.613, 7.387], [3.692, 1.853, 5.652], [0.098, 1.566, 11.374], [1.692, 4.535, 9.662], [9.042, 3.619, 8.235], [3.614, 4.779, 5.752], [7.008, 1.477, 5.451], [4.815, 6.372, 11.299], [8.846, 6.849, 5.71], [2.268, 5.469, 11.954], [9.052, 3.612, 12.242], [8.65, 8.45, 7.861], [5.913, 5.393, 8.968], [3.947, 0.402, 9.618], [8.037, 1.322, 11.253], [9.207, 2.423, 11.161], [4.27, 2.628, 11.619], [5.811, 5.25, 10.602], [8.718, 6.162, 13.053], [5.052, 3.863, 10.946], [7.038, 2.917, 6.221], [7.952, 9.475, 10.102], [1.665, 5.462, 7.326], [5.426, 1.718, 12.31], [0.725, 5.8, 24.736], [9.46, 5.826, 21.074], [2.947, 3.893, 20.57], [8.365, 7.541, 22.727], [5.645, 0.546, 22.922], [0.589, 2.667, 17.006], [8.41, 2.289, 24.682], [4.281, 9.325, 21.119], [0.72, 2.3, 24.741], [5.593, 9.382, 19.562], [2.964, 7.607, 20.589], [10.292, 5.775, 19.148], [5.763, 6.143, 19.195], [0.718, 9.302, 24.742], [7.117, 4.04, 24.309], [8.159, 7.585, 20.549], [9.532, 9.298, 21.066], [4.992, 5.411, 17.321], [1.834, 4.657, 14.996], [6.776, 7.92, 18.822], [8.365, 4.038, 22.724], [8.409, 9.286, 24.688], [5.644, 4.045, 22.919], [1.867, 7.551, 24.313], [0.395, 0.548, 22.925], [2.88, 0.57, 20.617], [3.115, 7.557, 22.726], [5.702, 2.47, 17.329], [9.541, 0.532, 19.04], [8.365, 0.537, 22.729], [5.644, 7.549, 22.921], [9.637, 2.106, 21.123], [5.607, 2.094, 19.375], [0.392, 7.55, 22.926], [4.529, 2.296, 23.208], [7.116, 7.541, 24.312], [4.316, 2.285, 21.013], [0.315, 5.478, 17.214], [1.865, 0.55, 24.316], [8.414, 5.785, 24.682], [9.78, 2.295, 23.211], [3.573, 3.293, 18.632], [5.968, 2.294, 24.736], [3.161, 9.302, 24.687], [6.105, 4.108, 19.425], [1.538, 0.745, 19.084], [7.861, 4.274, 20.594], [0.36, 9.409, 19.299], [10.778, 2.365, 19.511], [4.242, 0.444, 19.063], [4.278, 7.734, 19.055], [8.24, 0.531, 20.605], [3.116, 4.048, 22.723], [3.166, 5.801, 24.677], [3.163, 2.304, 24.685], [9.782, 5.794, 23.21], [9.543, 7.785, 18.998], [7.001, 9.303, 20.972], [3.956, 5.728, 20.8], [9.778, 9.297, 23.214], [7.114, 0.541, 24.314], [6.804, 0.448, 19.014], [5.972, 5.794, 24.733], [4.533, 5.797, 23.205], [1.786, 2.278, 20.973], [0.394, 4.045, 22.925], [1.21, 4.325, 19.701], [1.823, 9.322, 20.712], [1.87, 4.048, 24.311], [4.528, 9.298, 23.212], [5.967, 9.294, 24.74], [3.115, 0.555, 22.73], [7.793, 4.095, 16.85], [8.74, 8.798, 16.588], [6.712, 6.089, 21.019], [2.548, 0.767, 16.68], [2.299, 7.263, 16.401], [1.587, 10.118, 12.646], [1.448, 7.005, 19.514], [4.194, 10.034, 12.732], [7.122, 2.287, 20.736], [9.265, 3.75, 19.138], [10.531, 7.369, 14.959], [0.85, 9.202, 17.413], [4.507, 3.75, 17.201], [9.714, 4.398, 14.974], [7.972, 6.463, 15.744], [9.326, 6.187, 14.701], [3.986, 3.245, 15.566], [3.278, 4.099, 14.204], [7.986, 5.784, 18.979], [0.541, 4.136, 16.111]]}, "run_times": ["melt and quench of 2 cells with the learned potential PET-MAD, 64 runs (164 atoms): 2,034 to 4,594 s each on 4 vCPUs (AMD EPYC, Intel Xeon).", "r²SCAN relaxation, 128 runs (164 atoms): 271 to 3,019 s each on 16 vCPUs (AMD EPYC, Intel Xeon).", "HSE06 single point, 4 runs (164 atoms): 438 to 837 s each on 16 vCPUs (AMD EPYC, Intel Xeon)."]}